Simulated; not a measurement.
{"formula": "Sc3SeBr4Cl3", "space_group": "P3m1", "property": "relaxed structure and formation energy", "method": {"name": "r²SCAN+rVV10", "program": "dft", "known_error": "On layered crystals in our tests, it missed measured formation enthalpies by 0.08 eV per atom and volumes by 1.9% on average. Its competing phases and elements may have used any of our builds. Put on one zero, their energies agreed within 0.13 meV per atom in nine of ten, but about one magnetic run in fifty ended in another state."}, "notes": ["A learned potential took the relaxation's first steps, and DFT finished it. No distortion of lower symmetry was looked for, except any that an order of spins or orbitals brings, so the crystal may be unstable against one.", "The hull is built from a list of measured and predicted phases of these elements, in the same method. Most of those were relaxed by a learned potential and then loosely by DFT, which in a few left the potential's cell as it was.", "In our tests the cohesive energies of 22 transition metals missed by 0.4 eV per atom on average, and a compound carries its elements' errors in proportion.", "A label such as Br1 counts that element's sites, in the structure's order.", "Our list of phases has no other structure of this formula, so none was compared.", "The gap of a halide in r²SCAN+rVV10 is typically 25 to 35% too narrow, by our tests."], "structure": {"cell": {"a": 7.559, "c": 6.11}, "sites": [["Sc", "3d", 0.1588, 0.8412, 0], ["Se", "1a", 0, 0, 0.2544], ["Br", "1b", "1/3", "2/3", 0.7396], ["Br", "3d", 0.4984, 0.5016, 0.2351], ["Cl", "3d", 0.8432, 0.1568, 0.7685]], "relaxed_in": "r²SCAN+rVV10", "before_relaxation": {"source": "a calculated one from the Open Quantum Materials Database", "space_group": "P3m1", "cell": {"a": 7.63, "c": 6.464}, "sites": [["Sc", "3d", 0.1584, 0.8416, 0], ["Se", "1a", 0, 0, 0.2433], ["Br", "1b", "1/3", "2/3", 0.751], ["Br", "3d", 0.4969, 0.5031, 0.2239], ["Cl", "3d", 0.8445, 0.1555, 0.781]]}}, "values": {"formation_energy_eV_per_atom": -2.134, "energy_above_hull_meV_per_atom": 26, "cohesive_energy_eV_per_atom": 4.43, "band_gap_eV": 2.84, "gap_is_direct": false, "least_direct_gap_eV": 2.86, "density_g_per_cm3": 3.51, "volume_Å3_per_atom": 27.48, "magnetic_order": "none", "dimensions_of_bonding": 2, "is_polar": true, "nearest_neighbours_Å": {"Sc–Cl": 2.5, "Sc–Se": 2.6, "Sc–Br": 2.65}, "neighbours": {"Sc": "2 Cl at 2.50 Å, 1 Se at 2.60 Å and 3 Br (2 at 2.65 and 1 at 2.78 Å) [ScCl₂SeBr₃ octahedron]", "Se": "3 Sc at 2.60 Å", "Br1": "3 Sc at 2.78 Å", "Br2": "2 Sc at 2.65 Å (97° apart)", "Cl": "2 Sc at 2.50 Å (92° apart)"}, "shortest_distances_of_other_pairs_Å": {"Sc–Sc": 3.6}, "lowest_mixture_of_other_formulas": [{"formula": "ScBr3", "space_group": "R-3", "share_of_atoms": 0.485, "formation_energy_eV_per_atom": -1.954, "structure_is_by_analogy": true}, {"formula": "ScCl3", "space_group": "R-3", "share_of_atoms": 0.364, "formation_energy_eV_per_atom": -2.51, "structure_is_from": "the Materials Project"}, {"formula": "Sc2Se3", "space_group": "Fddd", "share_of_atoms": 0.151, "formation_energy_eV_per_atom": -1.976, "structure_is_from": "the Materials Project"}], "energy_above_that_mixture_meV_per_atom": 26}, "notes_on_the_results": {"notes": ["Through its 1 Se, 3 Br and 2 Cl, Sc shares edges with 4 Sc.", "The strongest bonds, judged by their lengths, form layers, and the shortest contact between those is Se–Cl at 3.75 Å.", "The formation energy is relative to hcp Sc (ferromagnetic in r²SCAN+rVV10, unlike the real metal; the moments lower that metal by about 40 meV per Sc atom), trigonal Se, solid Br₂ and Cl₂ molecules.", "No moments survive from a start with parallel spins.", "The band gap is indirect, from a point near k = (0.1, 0.05, 0) to Γ. At their nearest, the two edges' k-points lie 0.12 Å⁻¹ apart. The least direct gap lies at a point near k = (0, 0.06, 0.02). Here k is in the reciprocal axes of the conventional cell."]}, "run_times": {"relaxation_and_ground_state": ["The learned potential PET-MAD, first guess at the structure, which DFT may not use (11 atoms): 9 s on 4 vCPUs (AMD EPYC).", "r²SCAN+rVV10 single point (11 atoms, 36 k-points, spin-polarised): 29 s on 4 vCPUs (Intel Xeon).", "r²SCAN+rVV10 relaxation (11 atoms, 36 k-points, 7 steps): 40 s on 4 vCPUs (Intel Xeon).", "r²SCAN+rVV10 relaxation (11 atoms, 150 k-points, 2 steps): 6 s on 16 vCPUs (Intel Xeon).", "r²SCAN+rVV10 single point with band energies, 4 runs (11 atoms, 36 k-points): from 16 s (bands at 13 k-points) to 26 s (bands at 40 k-points) on 4 vCPUs (Intel Xeon), summing to 74 s.", "Together these used 12 vCPU-minutes."]}}